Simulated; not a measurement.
{"formula": "Ag2GeF6", "space_group": "P2_1/c", "property": "Seebeck coefficient against doping and temperature", "of": {"carriers": "electrons"}, "method": {"name": "Boltzmann equation at a constant relaxation time, on r²SCAN's bands with spin–orbit coupling", "program": "The DFT code and BoltzTraP2 26.3.1", "known_error": "In our only tests with gaps over 1 eV in r²SCAN, on three oxides and TiCoSb, whose gaps reach 2.2 eV, it fell short of all 14 measured coefficients, typically by a third."}, "notes": ["BoltzTraP2 interpolated the bands from 145 k-points that symmetry leaves distinct, and misses further points near the edges by about 1 meV.", "Each mass is that of one parabolic band with as many electrons and the same conductivity or Seebeck coefficient.", "The values without an axis are for grains of all orientations side by side. In so low a symmetry the axes are the conductivity's principal ones, which are found anew at each doping and temperature.", "While one sign of carrier conducts, the coefficient depends on how the relaxation time changes with energy, and not on its length. The second set of values has scattering in proportion to the density of states, which in doped crystals missed measurements by more, nearly always falling short, and sometimes had the wrong sign.", "The highest power factor is sought among the dopings of 10¹⁷ to 10²¹ per cm³ that give the coefficient the carriers' own sign, and leave the Fermi level within 0.5 eV of the gap.", "Doping only moves the Fermi level in the static crystal's bands, which is crude at 10²¹ per cm³. Phonon drag and polarons are left out, and whether the crystal can be so doped or so heated isn't calculated.", "The remaining notes are on the crystal's structure and ground state.", "r²SCAN puts Cu's and Ag's filled d levels too high, so such a compound's gap is typically 1 to 2 eV too narrow, and can close."], "caution": "Some of these results are doubtful; see the notes after them.", "structure": {"cell": {"a": 5.421, "b": 7.122, "c": 7.275, "beta": 121.33}, "sites": [["Ag", "4e", 0.2906, 0.061, 0.6703], ["Ge", "2a", 0, 0, 0], ["F", "4e", 0.2015, 0.716, 0.5627], ["F", "4e", 0.1409, 0.0374, 0.2821], ["F", "4e", 0.308, 0.1254, 1.0257]], "relaxed_in": "r²SCAN", "starting_structure": "a calculated one from the Alexandria database"}, "values": {"net_doping_per_cm3": [1e+18, 1e+19, 1e+20, 1e+21], "seebeck_coefficient_microvolt_per_K": {"300 K": [-402, -212, -68, null], "600 K": [-492, -297, -123, null], "900 K": [-545, -348, -164, null]}, "seebeck_coefficient_with_scattering_by_density_of_states_microvolt_per_K": {"300 K": [-354, -170, -45, null], "600 K": [-445, -251, -88, null], "900 K": [-497, -301, -124, null]}, "seebeck_coefficient_by_axis_microvolt_per_K": {"best conducting": {"300 K": [-402, -212, -68, null], "600 K": [-492, -297, -123, null], "900 K": [-546, -349, -165, null]}, "second": {"300 K": [-402, -212, -68, null], "600 K": [-492, -296, -122, null], "900 K": [-545, -348, -164, null]}, "third": {"300 K": [-402, -212, -67, null], "600 K": [-492, -296, -123, null], "900 K": [-545, -348, -164, null]}}, "conductivity_over_relaxation_time_1e18_per_ohm_m_s": {"300 K": [0.057, 0.56, 5.5, null], "600 K": [0.056, 0.56, 5.4, null], "900 K": [0.055, 0.55, 5.4, null]}, "conductivity_over_relaxation_time_by_axis_1e18_per_ohm_m_s": {"best conducting": {"300 K": [0.059, 0.59, 5.7, null], "600 K": [0.058, 0.58, 5.7, null], "900 K": [0.057, 0.57, 5.6, null]}, "second": {"300 K": [0.058, 0.58, 5.6, null], "600 K": [0.057, 0.57, 5.6, null], "900 K": [0.056, 0.56, 5.5, null]}, "third": {"300 K": [0.053, 0.53, 5.1, null], "600 K": [0.052, 0.52, 5.1, null], "900 K": [0.051, 0.51, 5.0, null]}}, "fermi_level_above_the_conduction_band_bottom_eV": {"300 K": [-0.05, 0.01, 0.15, null], "600 K": [-0.17, -0.04, 0.14, null], "900 K": [-0.3, -0.11, 0.12, null]}, "conductivity_mass_in_electron_masses": {"300 K": [0.5, 0.5, 0.51, null], "600 K": [0.51, 0.51, 0.52, null], "900 K": [0.52, 0.52, 0.53, null]}, "seebeck_mass_in_electron_masses": {"300 K": [0.49, 0.49, 0.5, null], "600 K": [0.49, 0.5, 0.5, null], "900 K": [0.5, 0.5, 0.5, null]}, "highest_power_factor_over_relaxation_time_1e10_W_per_m_K2_s": {"300 K": 2.9, "600 K": 8.2, "900 K": 15}, "doping_at_that_power_factor_per_cm3": {"300 K": 3e+19, "600 K": 9e+19, "900 K": 2e+20}, "seebeck_coefficient_at_that_power_factor_microvolt_per_K": {"300 K": -129, "600 K": -130, "900 K": -135}, "gap_of_these_bands_eV": 2.31}, "ground_state": {"method": "r²SCAN", "program": "dft", "energy_above_hull_meV_per_atom": 0, "magnetic_order": "none"}, "notes_on_the_results": {"notes": ["The bands have a gap of 2.31 eV, against a gap of 2.42 eV without spin–orbit coupling.", "Within 0.3 eV of their bottom, the conduction bands have minima at Γ (one valley).", "A null Seebeck coefficient at one doping is where the Fermi level would lie over 0.5 eV beyond the gap, which wasn't calculated.", "The remaining notes are on the crystal's structure and ground state.", "The crystal's relaxation moved far from the starting structure."]}, "run_times": {"this_property": ["r²SCAN+SOC single point with band energies, 3 runs (18 atoms, 40 k-points): from 26 s (bands at 53 k-points) to 49 s (bands at 74 k-points) on 16 vCPUs (Intel Xeon), summing to 1.7 min.", "BoltzTraP2, band interpolation and Boltzmann transport (18 atoms, 20 bands, 145 irreducible k-points): 11 s on 4 vCPUs (Intel Xeon).", "BoltzTraP2, band interpolation and search for valleys (18 atoms, 20 bands, 145 irreducible k-points): 6 s on 4 vCPUs (Intel Xeon).", "Together these used 28 vCPU-minutes."]}}